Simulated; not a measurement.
{"formula": "BaMnF6", "space_group": "R-3", "property": "magnetic ordering temperature, exchange couplings and magnons", "method": {"name": "r²SCAN+U (U = 1.7 eV on Mn) fit to collinear orders' energies, with a classical Monte Carlo", "program": "The DFT code and UppASD 6.0.2", "known_error": "On oxides and fluorides with a U it was mostly too low, and came within a quarter of the measured ordering temperature for 7 of 9 in our first test but only 1 of 11 in a second, where it gave 0.1 to 2 times the measured one, and it was far too high for a ferromagnetic iodide."}, "notes": ["These values belong to the calculated collinear order, which may well not be the real one, and another order would have others.", "The couplings are from the energies of collinear orders, with the relaxed crystal held. 14 runs were made, in cells of up to 32 atoms. The k-meshes have 24 to 49 points.", "The model leaves out anisotropy, which can hold a collinear order against a small gain.", "The Curie–Weiss temperature is much rougher than an ordering temperature, and can have the wrong sign where couplings compete.", "A coupling's neighbours are the number of such pairs that an atom of its first site has, on average.", "With the same couplings, quantum spins S would have mean-field and Curie–Weiss temperatures (S + 1)/S times as large as these classical ones.", "With a U the couplings and magnons may still be too strong. Classical spins order too low, which can hide that in the temperature.", "The remaining notes are on the crystal's structure and ground state.", "In our tests on five chlorides and bromides, the gap in r²SCAN with a U was up to 1.5 eV too narrow. We have tested no fluoride, whose gap may be several eV too narrow.", "r²SCAN+U can choose the wrong magnetic order, or give one to a crystal that really has none."], "caution": "Some of these results are doubtful; see the notes after them.", "structure": {"cell": {"a": 5.276, "c": 14.622}, "sites": [["Ba", "3a", 0, 0, 0], ["Mn", "3b", 0, 0, 0.5], ["F", "18f", 0.0196, 0.4491, 0.0947]], "relaxed_in": "r²SCAN+U (U = 1.7 eV on Mn)", "starting_structure": "a calculated one from the Alexandria database"}, "values": {"curie_temperature_K": null, "mean_field_temperature_K": null, "curie_weiss_temperature_K": -0.37, "model_keeps_the_order": false, "magnon_bandwidth_meV": null, "mean_spins_with_what_they_induce_μB": {"Mn": 3.0}, "chief_couplings": [{"pair": "Mn–Mn", "distance_Å": 5.28, "neighbours": 6, "J_meV": -0.03}, {"pair": "Mn–Mn", "distance_Å": 5.75, "neighbours": 6, "J_meV": 0.02}, {"pair": "Mn–Mn", "distance_Å": 7.8, "neighbours": 6, "J_meV": -0.01}]}, "ground_state": {"method": "r²SCAN+U", "program": "dft", "energy_above_hull_meV_per_atom": 50, "magnetic_order": "ferromagnetic", "kind_of_order_is_decided_in_this_method": false}, "notes_on_the_results": {"notes": ["They are fitted to E = −Σ J e·e over pairs of unit vectors, so a positive J favours parallel spins. There are 4 couplings, out to 9.1 Å, which take in those of longer bonds. Of the couplings, 1 is too small to tell from none, and taken as none. The fit misses the energies by 0.00 meV per spin, where those energies span 0.20 meV per spin. One of the orders lies 0.13 meV per spin below the calculated order.", "All of one atom's couplings add up to: Mn −0.09 meV.", "Cooled in UppASD, the model ends in another collinear order, 0.13 meV per spin below this order. In that state the Mn–Mn pairs at 5.28 Å that are parallel in this order have a mean cosine of −0.33, and the Mn–Mn pairs at 7.80 Å that are parallel in this order have a mean cosine of −1.00.", "In a classical Monte Carlo (UppASD) the cooled state orders at 0.36 K, against 0.60 K in mean field. Since that state isn't the collinear order that was calculated, neither of its temperatures is given as a value.", "The remaining notes are on the crystal's structure and ground state.", "The crystal lies 50 meV per atom above another structure of this formula, one built by analogy with a form of BaCrF₆, in space group R-3m.", "The magnetic order is undecided, since the lowest states are too close to rank with confidence.", "The gap depends on the order: in r²SCAN+U and on the same k-points, another state, with opposed spins and no net moment, has a gap that is 0.12 eV wider."]}, "run_times": {"this_property": ["r²SCAN+U single point, 12 runs (spin-polarised): from 9 s (16 atoms, 48 k-points) to 17 s (32 atoms, 24 k-points) on 16 vCPUs (AMD EPYC), summing to 2.5 min.", "r²SCAN+U single point, 2 runs (16 atoms, 49 k-points, spin-polarised): 12 to 13 s each on 4 vCPUs (AMD EPYC).", "UppASD, classical Heisenberg Monte Carlo temperature scan with the model's ground state (1 spin and 9 couplings per cell, supercells of some thousands of spins): 20 s on 16 vCPUs (AMD EPYC).", "Together these used 47 vCPU-minutes."]}}